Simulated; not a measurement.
{"formula": "CrSnSe4", "space_group": "C2/m", "property": "magnetic ground state among collinear orders", "method": {"name": "r²SCAN+rVV10", "program": "dft", "known_error": "On metals of V to Ni other than oxides and halides in our tests, it told rightly whether a magnet has a net moment or is an antiferromagnet in 82 of 96, made strong magnets' net moments 14% too large on average, and gave moments to 13 of 22 that have no magnetic order. Its competing phases and elements may have used any of our builds. Put on one zero, their energies agreed within 0.13 meV per atom in nine of ten, but about one magnetic run in fifty ended in another state."}, "notes": ["The moments are spins alone, and a site's is that within a sphere whose radius is about 0.4 of its atom's shortest bond.", "A label such as Se1 counts that element's sites, in the structure's order.", "The values with spin–orbit coupling rest on a further run, with no atom moved and the spins started along c. All the others leave it out.", "Plain r²SCAN's moments in the antiferromagnetic metals that we tested were about right where the measured ones are large, but 1 to 2 μB too high where those are about 2 μB or less. Plain r²SCAN also gives moments, small or large, to many metals that have no magnetic order.", "Without a U, r²SCAN+rVV10 can turn an insulating sulfide or selenide with moments into a metal, as r²SCAN did GaV₄S₈ in our tests, though most such metals had no gap in HSE06 either."], "caution": "Some of these results are doubtful; see the notes after them.", "values": {"magnetic_order": "antiferromagnetic", "kind_of_order_is_decided_in_this_method": true, "net_moment_μB_per_formula_unit": 0.0, "site_moments_μB": {"Cr": [2.77, -2.77], "Se1": [0.1, -0.1], "Se2": [0.16, -0.16]}, "with_spin_orbit": {"sizes_of_spin_moments_μB": {"Cr": 2.77, "Se": 0.13}}, "without_it_on_the_same_k_points": {"sizes_of_spin_moments_μB": {"Cr": 2.77, "Se": 0.13}}, "list_of_orders": [{"order": "the ground state's order (spins opposed in none of the Cr–Cr pairs at 3.66 Å, none at 6.23 Å and all at 6.57 Å)", "energy_meV_per_magnetic_atom": -25}, {"order": "spins opposed in none of the Cr–Cr pairs at 3.66 Å, all at 6.23 Å and all at 6.57 Å", "energy_meV_per_magnetic_atom": -12.8}, {"order": "parallel spins", "energy_meV_per_magnetic_atom": 0}, {"order": "spins opposed in none of the Cr–Cr pairs at 3.66 Å, all at 6.23 Å and none at 6.57 Å", "energy_meV_per_magnetic_atom": 12.5}, {"order": "spins opposed in all of the Cr–Cr pairs at 3.66 Å, half at 6.23 Å and all at 6.57 Å", "energy_meV_per_magnetic_atom": 32}]}, "structure": {"cell": {"a": 11.933, "b": 3.651, "c": 6.566, "beta": 101.39}, "sites": [["Cr", "2a", 0, 0, 0], ["Sn", "2d", 0, 0.5, 0.5], ["Se", "4i", 0.13, 0, 0.3519], ["Se", "4i", 0.3775, 0, 0.1107]], "relaxed_in": "r²SCAN+rVV10", "starting_structure": "a calculated one from the Alexandria database"}, "ground_state": {"method": "r²SCAN+rVV10", "program": "dft", "energy_above_hull_meV_per_atom": 64}, "notes_on_the_results": {"notes": ["By their coarse meshes of k-points, the list's energies can be several meV off.", "Spins are parallel out to 6.24 Å, and opposed in all of the Cr–Cr pairs at 6.57 Å and in none at 7.30 Å. The spins form alternating (001) layers, 6.4 Å apart.", "This is the lowest state found from eight collinear starts. The list's distances and energies, per Cr, are from rougher runs with fewer k-points, on the structure relaxed from parallel spins. With the two compared states relaxed and with the full k-points, this state lies 27 meV per Cr below parallel spins. The list leaves out further states, from +30 up."]}}